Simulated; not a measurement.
{"formula": "Sc2As", "space_group": "P-62m", "property": "plasma frequency and Fermi velocity", "method": {"name": "r²SCAN", "program": "The DFT code and BoltzTraP2 26.3.1", "known_error": "In our tests on 28 metals, its plasma frequencies missed the measured ones by 13% in the median and were mostly too high, most of all in the magnets Fe and FeSn, at 1.7 and 2.6 times the measured."}, "notes": ["BoltzTraP2 interpolated the bands from 108 irreducible k-points. The sums over the Fermi surface are at 300 K, without spin–orbit coupling. The plasma frequency is Drude's, unscreened. All electrons are taken to have one mean free path λ, which isn't calculated. Correlations that make electrons heavier are left out.", "These are the figures of the magnetic order that is given, and can change much with that order."], "caution": "The crystal's structure or ground state is in some doubt; see the notes after the results.", "structure": {"cell": {"a": 7.305, "c": 3.879}, "sites": [["Sc", "3f", 0.4056, 0, 0], ["Sc", "3g", 0.743, 0, 0.5], ["As", "1a", 0, 0, 0], ["As", "2d", "1/3", "2/3", 0.5]], "relaxed_in": "r²SCAN", "starting_structure": "a calculated one from the Alexandria database"}, "values": {"plasma_frequency_eV": 1.77, "rms_fermi_velocity_1e5_m_per_s": 2.37, "resistivity_times_mean_free_path_1e-16_ohm_m2": 41.9, "lowest_plasma_frequency_eV": 1.31, "highest_plasma_frequency_eV": 2.44, "resistivity_times_mean_free_path_along_best_axis_1e-16_ohm_m2": 22.9, "resistivity_times_mean_free_path_along_worst_axis_1e-16_ohm_m2": 71.5, "spin_polarisation_of_current_percent": 78}, "ground_state": {"method": "r²SCAN", "program": "dft", "energy_above_hull_meV_per_atom": 25, "magnetic_order": "ferromagnetic"}, "notes_on_the_results": {"notes": ["The plasma frequency is 1.31 eV in the ab plane and 2.44 along c, with a root mean square of 1.77.", "The resistivity times λ is 71.5 × 10⁻¹⁶ Ω m² in the ab plane and 22.9 along c, with a harmonic mean of 41.9.", "The mean plasma frequency is 1.67 eV for the majority spin and 0.58 eV for the minority spin, which add in squares. In these sums the two spins have 0.28 and 0.15 states per eV and atom, with root-mean-square velocities of 2.77 and 1.32 × 10⁵ m/s. With one relaxation time, the current's spin polarisation is 78%, in favour of the majority spin.", "The remaining notes are on the crystal's structure and ground state.", "Another structure of this formula, one built by analogy with a form of Sc₂Sb, in space group P4/nmm, lies 23 meV per atom below the crystal.", "DFT often gives a metal weak moments that the real one lacks, so this one's may not be real."]}, "run_times": {"this_property": ["r²SCAN single point with band energies, 3 runs (9 atoms, 624 k-points, spin-polarised): from 18 s (bands at 108 k-points) to 32 s (bands at 56 k-points) on 16 vCPUs, summing to 75 s.", "BoltzTraP2, band interpolation and Boltzmann transport, 2 runs (9 atoms, 12 bands): 5 s (56 irreducible k-points) and 5 s (108 irreducible k-points) on 4 vCPUs (AMD EPYC).", "Together these used 21 vCPU-minutes."]}}